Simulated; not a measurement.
{"formula": "Fr4ICl3", "space_group": "Cmmm", "property": "electric field gradients and quadrupole couplings", "method": {"name": "r²SCAN+rVV10", "program": "dft", "known_error": "In our tests on 74 crystals, 83 quadrupole couplings of various elements lay typically 10% from the measured ones, and within 25% four times in five, though small ones can be far off."}, "notes": ["The gradients are for atoms at rest. Vzz is the tensor's principal value of largest size. A coupling is the size of eQVzz/h, for the isotope's tabulated quadrupole moment Q (Stone, IAEA, INDC(NDS)-0833, 2021). A site's number counts its element's sites in the structure's order.", "Spin–orbit coupling is left out, which can move the gradients at and beside I. In our tests it moved some heavy elements' by next to nothing, and Bi's in Bi₂Se₃ by over half.", "We haven't compared a gradient at Fr1 and Fr2 with measurement, so the known error doesn't cover it.", "The remaining notes are on the crystal's structure and ground state.", "Nearly all the compounds of Fr from which the hull is built are copies of like elements' compounds, so a missing competing phase is likelier than usual.", "The gap of a halide in r²SCAN+rVV10 is typically 25 to 35% too narrow, by our tests.", "With spin–orbit coupling a gap in r²SCAN+rVV10 is usually too narrow, so it needn't be nearer the real one than the gap without."], "caution": "Some of these results are doubtful; see the notes after them.", "structure": {"cell": {"a": 10.275, "b": 14.539, "c": 5.137}, "sites": [["Fr", "4g", 0.229, 0, 0], ["Fr", "4j", 0, 0.2401, 0.5], ["I", "2c", 0.5, 0, 0.5], ["Cl", "2d", 0, 0, 0.5], ["Cl", "4e", 0.25, 0.25, 0]], "relaxed_in": "r²SCAN+rVV10", "starting_structure": "a guess, made by putting other elements into another crystal's structure, with its cell estimated from like compounds, by learned potentials and a fit to DFT's volumes"}, "values": {"sites": {"Fr1": {"Vzz_1e21_V_per_m2": 3.78, "asymmetry": 0.67}, "Fr2": {"Vzz_1e21_V_per_m2": -3.53, "asymmetry": 0.18}, "I": {"Vzz_1e21_V_per_m2": 1.12, "asymmetry": 0.76, "isotope": "127I", "quadrupole_coupling_size_MHz": 18.7, "highest_NQR_line_MHz": 5.13}, "Cl1": {"Vzz_1e21_V_per_m2": -0.167, "asymmetry": 0.87, "Vzz_axis": "along a", "isotope": "35Cl", "quadrupole_coupling_size_MHz": 0.33, "highest_NQR_line_MHz": 0.184}, "Cl2": {"Vzz_1e21_V_per_m2": 0.41, "asymmetry": 0.87, "Vzz_axis": "at 59° to its shortest bond (to Fr)", "isotope": "35Cl", "quadrupole_coupling_size_MHz": 0.815, "highest_NQR_line_MHz": 0.456}}}, "ground_state": {"method": "r²SCAN+rVV10", "program": "dft", "energy_above_hull_meV_per_atom": 68, "magnetic_order": "none"}, "notes_on_the_results": {"notes": ["By Löwdin's projections, Cl1's p orbital along the axis of Vzz holds 1.94 electrons, and the two across it 1.94 each on average; Cl2's p orbital along the axis of Vzz holds 1.93 electrons, and the two across it 1.94 each on average. These counts move charge from anions to cations, so they compare only between sites with like neighbours, and to about 0.03 electron. In our tests an imbalance of under 0.2 electron followed the gradient poorly.", "Where the asymmetry is near 1, Vzz's sign and axis say little."]}, "run_times": {"this_property": ["r²SCAN+rVV10 single point with electric field gradients (8 atoms, 120 k-points): 47 s on 4 vCPUs (Intel Xeon).", "r²SCAN+rVV10 single point (8 atoms, 120 k-points): 61 s on 4 vCPUs (Intel Xeon).", "Together these used 7.2 vCPU-minutes."]}}